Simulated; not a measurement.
{"formula": "Cs2TlCuBr4", "space_group": "Cmcm", "property": "orbital make-up of the electronic states", "method": {"name": "r²SCAN+rVV10, with Löwdin's projections of the states", "program": "our DFT code", "known_error": "In our tests on 61 crystals, our DFT code and VASP agreed within 0.05 eV on a centre and 1 point on a share nine times in ten, but another choice of orbitals often changes a share by 10 to 60% of itself, and typically moves a centre by 0.1 eV, or by 0.3 for an early metal's d and 0.7 for a metal's p."}, "notes": ["Our DFT code projects the states on free atoms' orbitals, made orthogonal by Löwdin's method, and our own script averages over energy, so counts and shares are approximate.", "A shell's centre is the mean energy of the middle 80% of its filled states, over all its element's atoms, and its marks are the means around their 10% and 90% points. Its count includes its share of the bonds, so a formally empty shell has one too.", "Energies are from the valence-band top, and states are counted down to −12 eV, or −17 for Cs 5p, Tl 6s, Tl 6p and Br 4p. A shell may have gaps between its marks, so its centre is a mean and needn't be a level. Weight in a distant band can pull a mark far out, and the centre too.", "The shares of the highest filled and the lowest empty state are means over any states that are degenerate with them. Those within 0.3 eV can differ, since a flatter band nearby can outweigh that state.", "The rest of the states lies in shells that aren't named, such as most elements' outer s, or in no orbital, as between the atoms. Most metals' empty p shells aren't projected on, so their neighbours' counts and shares take in part of that weight.", "The empty d shell of Cs isn't projected on, so the other atoms' shares take in part of that weight.", "These states are calculated without spin–orbit coupling, which would split Br 4p, Cs 5p and Tl 6p.", "The remaining notes are on the crystal's structure and ground state.", "r²SCAN binds monovalent Cu in halides too weakly against divalent Cu and the metal, by 0.3 to 0.5 eV for each Cu atom in our tests against measurement. So it makes the real CuCl, CuBr and CuI unstable, and halides with less Cu too stable.", "r²SCAN+rVV10 puts Cu's and Ag's filled d levels too high, so such a compound's gap is typically 1 to 2 eV too narrow, and can close.", "With spin–orbit coupling a gap in r²SCAN+rVV10 is usually too narrow, so it needn't be nearer the real one than the gap without."], "structure": {"cell": {"a": 4.482, "b": 18.797, "c": 17.41}, "sites": [["Cs", "8f", 0, 0.3698, 0.0484], ["Tl", "4c", 0, 0.175, 0.25], ["Cu", "4c", 0, 0.7938, 0.25], ["Br", "4a", 0, 0, 0], ["Br", "4c", 0, 0.3583, 0.25], ["Br", "8f", 0, 0.2694, 0.627]], "relaxed_in": "r²SCAN+rVV10", "starting_structure": "a calculated one from the Alexandria database"}, "values": {"filled_shells": {"Cs 5p": {"electrons_per_atom": 6.0, "centre_eV": -7.89, "lower_mark_eV": -8.1, "upper_mark_eV": -7.7}, "Tl 6s": {"electrons_per_atom": 1.9, "centre_eV": -4.8, "lower_mark_eV": -5.9, "upper_mark_eV": -1.9}, "Tl 6p": {"electrons_per_atom": 0.8, "centre_eV": null, "lower_mark_eV": null, "upper_mark_eV": -1.2}, "Cu 3d": {"electrons_per_atom": 9.8, "centre_eV": -0.8, "lower_mark_eV": -2.9, "upper_mark_eV": -0.2}, "Br 4p": {"electrons_per_atom": 5.6, "centre_eV": -2.4, "lower_mark_eV": -4.0, "upper_mark_eV": -1.0}}, "shares_within_0.3_eV_of_the_valence_band_top_percent": {"Cu 3d": 70, "Br 4p": 27, "Tl 6p": 1, "the rest": 2}, "shares_within_0.3_eV_of_the_conduction_band_bottom_percent": {"Tl 6p": 68, "Br 4p": 12, "Cu 3d": 2, "the rest": 18}, "shares_of_the_highest_filled_state_percent": {"Cu 3d": 69, "Br 4p": 29, "the rest": 2}, "shares_of_the_lowest_empty_state_percent": {"Tl 6p": 63, "Br 4p": 12, "Cu 3d": 2, "the rest": 23}}, "ground_state": {"method": "r²SCAN+rVV10", "program": "our DFT code", "energy_above_hull_meV_per_atom": 123, "magnetic_order": "none"}, "notes_on_the_results": {"notes": ["Part of Tl 6p lies far down, among the s bands, which pull its lower mark down to −15.1 eV, and can pull its centre too, which comes out at −4.27 eV, so neither is given as a value.", "The highest energy at which Cs 5p holds most of the states is −7.68 eV, and the next band begins 1.80 eV above that."]}, "run_times": {"this_property": ["Our DFT code, r²SCAN+rVV10 single point with density of states (16 atoms, 108 k-points, 676-point k-mesh for the density of states): 93 s on 16 vCPUs (Intel Xeon)."]}}